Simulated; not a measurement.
{"formula": "CoF3", "space_group": "C2/c", "property": "Bader charges", "method": {"name": "r²SCAN+U (U = 2.3 eV on Co), with Bader's analysis of the density", "program": "our DFT code", "known_error": "In our tests on over 100 crystals, our DFT code's and VASP's mean charges of an element differed by 0.01 e in the median, and by about 0.3 e at most, in perchlorates, where our DFT code's match a calculation with all the electrons."}, "notes": ["A Bader charge is not an oxidation state: in a salt it's usually smaller, and in an alloy it also counts how the atoms share the space.", "Our own script averages the atoms' charges, and gives any maximum of the density on a bond between two like atoms of a non-metal or metalloid to those atoms.", "The remaining notes are on the crystal's structure and ground state.", "In our tests on five chlorides and bromides, the gap in r²SCAN with a U was up to 1.5 eV too narrow. We have tested no fluoride, whose gap may be several eV too narrow.", "r²SCAN+U can choose the wrong magnetic order, or give one to a crystal that really has none.", "With a U, an order of the d orbitals can distort a crystal far more than it really does."], "values": {"mean_charges_e": {"Co": 2.04, "F": -0.68}, "mean_basin_volumes_Å3": {"Co": 7.1, "F": 13.6}}, "structure": {"cell": {"a": 8.714, "b": 4.946, "c": 5.327, "beta": 123.16}, "sites": [["Co", "4c", 0.25, 0.25, 0], ["F", "4e", 0, 0.6334, 0.25], ["F", "8f", 0.1907, 0.0495, 0.253]], "relaxed_in": "r²SCAN+U (U = 2.3 eV on Co)", "starting_structure": "a measured one from the Crystallography Open Database"}, "ground_state": {"method": "r²SCAN+U", "program": "our DFT code", "energy_above_hull_meV_per_atom": 0, "magnetic_order": "antiferromagnetic"}, "notes_on_the_results": {"notes": ["The remaining notes are on the crystal's structure and ground state.", "The crystal's relaxation began in space group R-3c with 8 atoms in the primitive cell, and didn't keep that symmetry."]}, "run_times": {"this_property": ["Our DFT code, r²SCAN+U single point with Bader charges (8 atoms, 448 k-points, spin-polarised): 34 s on 16 vCPUs (Intel Xeon)."]}}